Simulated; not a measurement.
{"formula": "K2EuWO4(PO4)", "space_group": "Ibca", "property": "Mössbauer parameters", "of": {"nucleus": "151Eu"}, "method": {"name": "r²SCAN", "program": "dft", "known_error": "In our tests its isomer shifts missed 26 measured ones by 1.3 mm/s on average, of a range of 14."}, "notes": ["The parameters are for atoms at rest. Velocities are for the γ ray of 21.54 keV. The coupling is eQVzz, for the ground level's tabulated quadrupole moment Q of +903 mb (Stone, IAEA, INDC(NDS)-0833, 2021).", "The isomer shift is against EuF₃, from the density at the nucleus by a straight line that is fitted to the measured shifts of 26 sites. It spreads the shifts of Eu(II) about half as widely again as they are measured. For Eu(III) it has held only in oxides and a fluoride. Beside Cl and Br, r²SCAN left that ion partly divalent, and its shift 4 mm/s too low. We haven't compared this nucleus's calculated couplings with measured ones.", "Spin–orbit coupling is left out, which can move the gradients at and beside Eu and W. In our tests it moved some heavy elements' by next to nothing, and Bi's in Bi₂Se₃ by over half.", "The gradients are those of the magnetic state, whose order, uneven filling of the orbitals or slight distortion can give a site a gradient or an asymmetry that the structure's symmetry forbids.", "The line was fitted to shifts from −13.6 to +0.8 mm/s, so one outside that range may be further off.", "The remaining notes are on the crystal's structure and ground state.", "r²SCAN puts Eu's filled 4f levels too high, which narrows the gap of a compound of divalent Eu or closes it, and its volume can be 5% too small. It also binds trivalent Eu too weakly, by about 0.6 eV for each Eu atom beyond its usual error, in our test against measurement.", "Beside the open 4f shell of trivalent Ce, Eu or Yb, the gap in r²SCAN usually opens at the 4f levels, and was 4 to 8 times too narrow in our tests on five oxides.", "r²SCAN can choose the wrong magnetic order, or give one to a crystal that really has none."], "caution": "The crystal's structure or ground state is in some doubt; see the notes after the results.", "structure": {"cell": {"a": 7.006, "b": 12.322, "c": 19.738}, "sites": [["K", "16f", 0.0341, 0.0775, 0.1562], ["Eu", "8d", 0.25, 0.3279, 0], ["W", "8e", 0, 0.25, 0.3322], ["P", "8d", 0.25, 0.0731, 0], ["O", "16f", 0.065, 0.1371, 0.7819], ["O", "16f", 0.0807, 0.1517, 0.0117], ["O", "16f", 0.2025, 0.215, 0.3835], ["O", "16f", 0.2204, 0.0011, 0.5613]], "relaxed_in": "r²SCAN", "starting_structure": "a measured one from the Crystallography Open Database"}, "values": {"sites": {"Eu": {"isomer_shift_mm_per_s": 1.3, "quadrupole_coupling_mm_per_s": null}}}, "ground_state": {"method": "r²SCAN", "program": "dft", "energy_above_hull_meV_per_atom": 0, "magnetic_order": "ferromagnetic", "kind_of_order_is_decided_in_this_method": false}, "notes_on_the_results": {"notes": ["At Eu the calculation gives a quadrupole coupling eQVzz of −4.58 mm/s, from Vzz = −3.65 along a (towards a neighbouring O) and η = 0.05, with Vzz in 10²¹ V/m².", "No quadrupole coupling is given as a value, since the f shell isn't half full, and this calculation can't be relied on for which of its orbitals are filled.", "No hyperfine field is given, since in our tests at Eu and Gd its contact part was 3 to 8 times the whole measured field.", "The remaining notes are on the crystal's structure and ground state.", "Its Eu has a moment of about 6 μB, which marks it as trivalent, or nearly so. The real trivalent ion has no moment in its ground state, since its orbital moment, which is left out here, cancels its spin. r²SCAN also puts its one empty majority-spin 4f level at or just above the Fermi level, which closes any real gap or makes it far too narrow.", "The magnetic order is undecided, since the lowest states are too close to rank with confidence."]}, "run_times": {"this_property": ["r²SCAN single point with electric field gradients (52 atoms, 48 k-points, spin-polarised): 2.2 min on 16 vCPUs (AMD EPYC)."]}}